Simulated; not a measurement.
{"formula": "OsB2", "space_group": "Pmmn", "property": "relaxed structure and ground state", "method": {"name": "vdW-DF2", "program": "VASP 6.6.1", "in_general": "The crystal is relaxed with density functional theory in VASP, a plane-wave PAW code, using vdW-DF2, a nonlocal van der Waals functional, with spin. DFT starts from a learned potential's guess (PET-MAD or PET-OMat) where that lies near the starting structure, and from the starting structure too where the guess goes far. A few collinear magnetic orders are tried wherever a moment survives, and the relaxation keeps the starting symmetry unless such an order lowers it. All this is at 0 K, for perfectly ordered crystals, without zero-point energy, spin–orbit coupling or a Hubbard U. VASP gives the energies, forces and stresses, and our own optimiser moves the atoms and the cell, with the stress corrected for the finite cutoff."}, "values": {"volume_Å3_per_atom": 9.72, "density_g_per_cm3": 12.07, "formation_energy_eV_per_atom": -0.094, "band_gap_eV": 0.0, "magnetic_order": "none"}, "structure": {"origin_choice": 2, "cell": {"a": 2.944, "b": 4.763, "c": 4.158}, "sites": [["Os", "2a", 0.25, 0.25, 0.157], ["B", "4e", 0.25, 0.0582, 0.6365]], "relaxed_in": "vdW-DF2", "starting_structure": "a measured one from the Crystallography Open Database", "before_relaxation": {"space_group": "Pmmn", "origin_choice": 2, "cell": {"a": 2.872, "b": 4.684, "c": 4.076}, "sites": [["Os", "2a", 0.25, 0.25, 0.1535], ["B", "4e", 0.25, 0.058, 0.632]]}}, "measured": ["Measured at an unlisted temperature: a = 2.872 Å, b = 4.684 Å and c = 4.076 Å (Acta Chemica Scandinavica, 1963; COD 1510804). The relaxed volume is 6.3% larger. In the measured cell, the relaxed fractional coordinates put every atom within 0.02 Å of its measured place."], "notes_on_the_results": {"notes": ["Relaxed OsB₂: space group Pmmn, 6 atoms in the primitive cell, 9.72 Å³ per atom, 12.07 g/cm³", "Neighbours: Os has 8 B (2 at 2.19, 4 at 2.25 and 2 at 2.35 Å) and 6 Os (2 at 2.94 and 4 at 3.09 Å). B has 3 B (1 at 1.83 and 2 at 1.94 Å) and 4 Os (1 at 2.19, 2 at 2.25 and 1 at 2.35 Å).", "Formation energy: −0.094 eV per atom, from hcp Os (space group P6_3/mmc) and α-rhombohedral B (space group R-3m).", "Magnetism: no moments. No lower state came from starting with parallel spins.", "Band gap (vdW-DF2): none, so it is a metal. The density of states at the Fermi level, averaged over about 0.1 eV, is 0.22 per eV per atom."]}, "run_times": {"this_calculation": ["VASP, vdW-DF2 single point, 4 runs (6 atoms): from 24 s (400 k-points, light settings) to 5.0 min (72 k-points, spin-polarised, light settings) on 16 vCPUs, summing to 6.6 min.", "The learned potential PET-OMat, finite-difference Hessian to precondition DFT's relaxation, 2 runs (6 atoms): 10 s each on 4 vCPUs (AMD EPYC).", "VASP, vdW-DF2 relaxation, 2 runs (6 atoms): 1.7 min (320 k-points, 5 steps) and 2.5 min (756 k-points, 3 steps) on 16 vCPUs (AMD EPYC).", "VASP, vdW-DF2 single point with band energies (6 atoms, 756 k-points, bands at 315 k-points): 3.0 min on 16 vCPUs (AMD EPYC).", "Together these used 3.7 vCPU-hours."]}}